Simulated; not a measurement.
{"formula": "Sc11Nb3O24", "space_group": "P1", "property": "point defect", "of": {"defect": "Nb on Sc's site", "site": ["Sc", "1a", 0.1776, 0.3567, 0.8835]}, "method": {"name": "DD-RSH-CAM supercell at one k-point, with the atoms held where r²SCAN left them after a search in PBEsol, and corrected for its size, with a higher spin's energy counted from its closed shell's by a second code", "program": "VASP 6.6.1, with our DFT code for the band gap and the permittivities, our DFT code for the energy of a higher spin against its closed shell, and pydefect 0.10.1 for the correction", "known_error": "This sort of defect wasn't checked systematically, but donors' levels deeper than 0.1 eV were 0.4 eV from measured ones on average, and anion vacancies' 0.2 eV. None of those checks against measurement had a state whose energy was counted from its closed shell's by a second code, as one is here."}, "notes": ["The remaining notes are on the crystal's structure and ground state.", "In a wide-gap oxide of Ti, V, Nb, Ta, Mo or W, the gap in r²SCAN is typically 0 to 15% below the measured edge of absorption, by our tests."], "caution": "Some of these results are doubtful; see the notes after them.", "structure": {"cell": {"a": 7.866, "b": 7.887, "c": 7.921, "alpha": 71.33, "beta": 72.25, "gamma": 72.31}, "sites": [["Sc", "1a", 0, 0, 0], ["Sc", "1a", 0.02, 0.7955, 0.6767], ["Sc", "1a", 0.1776, 0.3567, 0.8835], ["Sc", "1a", 0.2123, 0.1602, 0.5556], ["Sc", "1a", 0.3159, 0.971, 0.2177], ["Sc", "1a", 0.4994, 0.4954, 0.4864], ["Sc", "1a", 0.5347, 0.2833, 0.176], ["Sc", "1a", 0.6789, 0.8613, 0.3817], ["Sc", "1a", 0.7099, 0.6495, 0.0634], ["Sc", "1a", 0.8231, 0.4649, 0.7112], ["Sc", "1a", 0.8914, 0.1789, 0.3511], ["Nb", "1a", 0.0995, 0.5815, 0.2858], ["Nb", "1a", 0.3928, 0.6759, 0.8419], ["Nb", "1a", 0.6062, 0.0791, 0.7762], ["O", "1a", 0.0194, 0.2416, 0.7842], ["O", "1a", 0.0208, 0.3498, 0.4033], ["O", "1a", 0.0982, 0.1642, 0.1095], ["O", "1a", 0.1123, 0.9897, 0.4583], ["O", "1a", 0.1904, 0.8041, 0.1544], ["O", "1a", 0.2032, 0.8935, 0.7818], ["O", "1a", 0.2502, 0.5063, 0.0333], ["O", "1a", 0.2794, 0.5882, 0.6887], ["O", "1a", 0.3298, 0.4332, 0.3643], ["O", "1a", 0.3787, 0.2137, 0.6912], ["O", "1a", 0.4371, 0.0641, 0.3713], ["O", "1a", 0.4749, 0.1511, 0.0073], ["O", "1a", 0.52, 0.7443, 0.285], ["O", "1a", 0.5157, 0.8382, 0.8952], ["O", "1a", 0.588, 0.6626, 0.6169], ["O", "1a", 0.6056, 0.4887, 0.9466], ["O", "1a", 0.6918, 0.3027, 0.6441], ["O", "1a", 0.6911, 0.4024, 0.2686], ["O", "1a", 0.742, 0.9841, 0.5552], ["O", "1a", 0.7774, 0.0793, 0.1919], ["O", "1a", 0.8303, 0.9384, 0.8685], ["O", "1a", 0.8809, 0.7072, 0.1903], ["O", "1a", 0.9333, 0.5636, 0.8676], ["O", "1a", 0.9698, 0.6586, 0.5079]], "relaxed_in": "r²SCAN", "starting_structure": "a calculated one from the Materials Project"}, "values": {"host_band_gap_eV": 5.81, "stable_charges": [2, 1, 0], "further_charges_may_be_stable": true, "transition_levels": [{"charges": "+2/+1", "above_valence_band_eV": 4.33, "below_conduction_band_eV": 1.48}, {"charges": "+1/0", "above_valence_band_eV": 4.41, "below_conduction_band_eV": 1.4}]}, "ground_state": {"method": "r²SCAN", "program": "our DFT code", "energy_above_hull_meV_per_atom": 8, "magnetic_order": "none"}, "notes_on_the_results": {"notes": ["Charges from +2 to 0 were calculated, in a supercell of 114 atoms whose images lie 9.3 Å apart. There, at one mean-value k-point, away from Γ, VASP relaxed 13 defect structures with PBEsol, and then, with r²SCAN, the best at each charge that the defect held. A relaxation stops, often at its first step in the second functional, once it is predicted to gain under 4 meV more in the first or 8 meV in the second, and that gain is counted. One that runs out of steps may have up to 50 meV left. The size correction (after Kumagai and Oba) uses a static permittivity of 25 to 35 by axis. Of three sites it is on the one that is lowest at a charge of +2, by 0.01 and 0.09 eV in PBEsol. Its other charges were started only there, and on another site its levels may differ. Of the eleven sites that Sc has, only three were calculated.", "VASP then ran DD-RSH-CAM on three of the defect's structures and on the perfect cell, with the atoms held. Those are the states that were stable in r²SCAN or might become so, with any other spin that lay lowest in PBEsol but that neither of the two could hold, and the hybrid hasn't tested any other charge. The valence-band top is the perfect cell's highest level, moved by r²SCAN's step from its k-point to the true top, and the gap of 5.8 eV is DD-RSH-CAM's by our DFT code. DD-RSH-CAM's share of exact exchange falls from 100% at short range to 21% at long range, which is the inverse of the crystal's electronic permittivity, and is half way between at 0.3 Å. Where a band edge is made of d levels whose shell isn't full, DD-RSH-CAM's gap can be far too wide: by 1 to 3 eV in the monoxides from MnO to NiO (Liu et al., 2020, J. Phys.: Condens. Matter 32, 015502). In our tests it is 0.7 eV too wide in TiO₂, whose shell is empty, and in LiCoO₂, whose cobalt has no moment, it is 6.5 eV where HSE06 gives 4.2.", "As the Fermi level rises through the gap, the defect's charge goes from +2 to +1, then 0. (+2/+1) lies 4.33 eV above the valence-band top and 1.48 eV below the conduction-band bottom. (+1/0) lies 4.41 eV above the valence-band top and 1.40 eV below the conduction-band bottom. No negative state was found to be stable in the gap.", "At a charge of +2, it has 6 O at 1.92 to 2.13 Å, where Sc had 6 O at 2.01 to 2.20 Å. At a charge of +1, with one unpaired electron and 76% of the atoms' spin on one Nb, it has 7 O at 1.99 to 2.38 Å, where Sc had 6 O at 2.01 to 2.20 Å. At a charge of 0, with two unpaired electrons and 79% of the atoms' spin on two Nb, it has 7 O at 2.03 to 2.38 Å, where Sc had 6 O at 2.01 to 2.20 Å.", "Where a closed shell's last filled and first empty orbitals lay close in energy and were at least partly localised, our DFT code relaxed it in r²SCAN both without spin and as a triplet. For the charge of 0, where they lay 0.43 eV apart, the triplet was then relaxed in VASP too, and there it lies 0.09 eV lower than the closed shell, and so takes its place. So the spin at 0 is unsure in r²SCAN. Our DFT code then ran DD-RSH-CAM on both spins, each held at its own structure in r²SCAN. The higher spin's energy is VASP's for the closed shell plus our DFT code's difference, and its atoms' spins are our DFT code's, by Hirshfeld's partition. In DD-RSH-CAM the triplet at 0 is 0.57 eV lower than the closed shell, and takes its place. No state with opposed spins and no net moment was sought.", "At a charge of 0, DD-RSH-CAM leaves a force of 0.9 eV/Å, net of any in the perfect cell, on an atom, so that state might gain up to some tenths of an eV by relaxing.", "Where Nb has a partly filled d or f shell, its levels are less sure, since its structures and spins come from semilocal functionals, and a hybrid too can misplace such a shell. No run was made at a negative charge, since the search stops where PBEsol shows no level of the defect's own for more electrons, so such a state isn't ruled out.", "Each charge's spin was chosen at a k-point that splits degenerate levels, and in PBEsol unless another came close there or a triplet was run as above, so a higher one may be the true one. Only the nearest neighbours are listed, so longer bonds may be left out.", "The charge +1 is stable by only 0.04 eV, which is within this method's error, so it may not be stable at all."]}, "run_times": {"this_property": ["Our DFT code, r²SCAN DFPT permittivity and Born charges with their ground state (38 atoms, 3×3×3 k-mesh, further k-points of its own for the field's response): 56 s on 16 vCPUs (AMD EPYC).", "Our DFT code, RPA@r²SCAN dielectric matrix at one q-point with its ground state (38 atoms, 1 k-point, 1,801 empty bands, 150 eV screening cutoff): 32 s on 16 vCPUs (AMD EPYC).", "Our DFT code, DD-RSH-CAM single point (38 atoms, 12 k-points): 4.1 min on 16 vCPUs (AMD EPYC).", "Our DFT code, DD-RSH-CAM's screened stand-in single point with band energies (38 atoms, 12 k-points, bands at 3 k-points): 6.5 min on 16 vCPUs (Intel Xeon).", "Our DFT code, r²SCAN single point (38 atoms, 3×3×3 k-mesh): 71 s on 4 vCPUs (AMD EPYC).", "Our DFT code, HSE06 single point with band energies (38 atoms, 12 k-points, bands at 3 k-points): 5.1 min on 16 vCPUs (Intel Xeon).", "Our DFT code, r²SCAN single point with band energies (38 atoms, 60 k-points, bands at 4 k-points): 29 s on 16 vCPUs (AMD EPYC).", "Our DFT code, r²SCAN DFPT Γ-point phonons, permittivity and Born charges with their ground state (38 atoms, 3×3×3 k-mesh, further k-points of its own for the field's response): 4.9 min on 16 vCPUs (AMD EPYC).", "pydefect, finite-size charge corrections, 12 runs: 2 to 4 s each on 4 vCPUs (AMD EPYC), summing to 39 s.", "Our DFT code, r²SCAN relaxation of a supercell's atoms, to compare its spins, 2 runs (114 atoms, 1 k-point): 9.7 min (5 steps) and 14 min (spin-polarised, 6 steps) on 4 vCPUs (Intel Xeon).", "Our DFT code, DD-RSH-CAM single point of a supercell, to compare its spins, 2 runs (114 atoms, 1 k-point): 5.0 min and 41 min (spin-polarised) on 4 vCPUs (Intel Xeon).", "Its runs, timed or not, include those on the perfect crystal, and the semilocal search for the defect's structures."]}}